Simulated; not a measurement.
{"formula": "RbCrP2SeS6", "space_group": "C2", "property": "electric field gradients and quadrupole couplings", "method": {"name": "r²SCAN+rVV10", "program": "dft", "known_error": "In our tests on 74 crystals, none a known magnet or with a U, 83 quadrupole couplings lay typically 10% from the measured ones, but small ones can be far off, and in four salts with nearly degenerate d orbitals Fe's Mössbauer splittings were mostly 1.6 to 3 times too large."}, "notes": ["The gradients are for atoms at rest. Vzz is the tensor's principal value of largest size. A coupling is the size of eQVzz/h, for the isotope's tabulated quadrupole moment Q (Stone, IAEA, INDC(NDS)-0833, 2021). A site's number counts its element's sites in the structure's order.", "The gradients are those of the magnetic state, whose order, uneven filling of the orbitals or slight distortion can give a site a gradient or an asymmetry that the structure's symmetry forbids. Where it makes a site's atoms differ, the largest is given. An NQR line leaves out the hyperfine field of that order, which would split it.", "The remaining notes are on the crystal's structure and ground state.", "Without a U, the gap in r²SCAN+rVV10 of a compound with moments on an open d shell can be several times too narrow.", "r²SCAN+rVV10 can choose the wrong magnetic order, or give one to a crystal that really has none."], "structure": {"cell": {"a": 8.735, "b": 9.525, "c": 6.526, "beta": 97.03}, "sites": [["Rb", "2a", 0, 0, 0], ["Cr", "2b", 0, 0.6174, 0.5], ["P", "4c", 0.206, 0.2689, 0.5805], ["Se", "2b", 0, 0.122, 0.5], ["S", "4c", 0.1436, 0.444, 0.7221], ["S", "4c", 0.1556, 0.6465, 0.2207], ["S", "4c", 0.1787, 0.7893, 0.6683]], "relaxed_in": "r²SCAN+rVV10", "starting_structure": "a calculated one from the Open Quantum Materials Database"}, "values": {"sites": {"Rb": {"Vzz_1e21_V_per_m2": 3.2, "asymmetry": 0.76, "Vzz_axis": "along b", "isotope": "87Rb", "quadrupole_coupling_size_MHz": 10.3, "highest_NQR_line_MHz": 5.65}, "Cr": {"Vzz_1e21_V_per_m2": -0.59, "asymmetry": 0.11, "isotope": "53Cr", "quadrupole_coupling_size_MHz": 2.15, "highest_NQR_line_MHz": 1.08}, "P": {"Vzz_1e21_V_per_m2": 2.29, "asymmetry": 0.4}, "Se": {"Vzz_1e21_V_per_m2": -47.3, "asymmetry": 0.47}, "S1": {"Vzz_1e21_V_per_m2": 18.0, "asymmetry": 0.43, "isotope": "33S", "quadrupole_coupling_size_MHz": 30.3, "highest_NQR_line_MHz": 15.6}, "S2": {"Vzz_1e21_V_per_m2": 16.8, "asymmetry": 0.51, "isotope": "33S", "quadrupole_coupling_size_MHz": 28.2, "highest_NQR_line_MHz": 14.7}, "S3": {"Vzz_1e21_V_per_m2": 17.1, "asymmetry": 0.61, "isotope": "33S", "quadrupole_coupling_size_MHz": 28.7, "highest_NQR_line_MHz": 15.2}}}, "ground_state": {"method": "r²SCAN+rVV10", "program": "dft", "energy_above_hull_meV_per_atom": 1, "magnetic_order": "antiferromagnetic"}, "run_times": {"this_property": ["r²SCAN+rVV10 single point with electric field gradients (22 atoms, 75 k-points, spin-polarised): 45 s on 16 vCPUs (Intel Xeon)."]}}